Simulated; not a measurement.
{"formula": "Hf2Rh3Zn", "space_group": "P-3m1", "property": "optical response and colour of a metal", "method": {"name": "r²SCAN", "program": "dft", "known_error": "In our tests on 21 metals, its reflectance near 633 nm missed the measured one by 4 percentage points in the median, but by 19 to 28 in copper, TiN and AuAl₂, and in an earlier test by 38 in VN."}, "notes": ["The spectrum is that of independent particles, without local fields or spin–orbit coupling. The free electrons' damping isn't calculated, but taken as 0.1 eV. The transitions between bands are smeared by 0.1 eV, and their lifetimes, which would smooth peaks and dips, are left out.", "A reflectance is a flat surface's at normal incidence, and the colour is that of its mirror reflection in daylight. They and ε are means over polarisations. The film is free-standing and has that mean ε, and the sunlight is AM1.5G. The sphere is far smaller than the wavelength, and a value for a range is a mean over photon energy. The dip is the lowest clear local minimum from 390 to 750 nm, and its place is only rough.", "The lowest plasmon is taken as the first energy at which ε₁ rises through zero with an ε₂ under 2, or under 5 if that zero is sharp. The strongest peak of energy loss can lie far higher. Over 8 eV ε₁ often grazes zero, so the plasmon can be many eV wide, and another zero could have counted. Its energy hasn't been tested against measurement."], "structure": {"cell": {"a": 4.481, "c": 10.972}, "sites": [["Hf", "1a", 0, 0, 0], ["Hf", "1b", 0, 0, 0.5], ["Hf", "2d", "1/3", "2/3", 0.1832], ["Rh", "2c", 0, 0, 0.2498], ["Rh", "2d", "1/3", "2/3", 0.4219], ["Rh", "2d", "1/3", "2/3", 0.9201], ["Zn", "2d", "1/3", "2/3", 0.665]], "relaxed_in": "r²SCAN", "starting_structure": "a calculated one from the Alexandria database"}, "values": {"unscreened_plasma_energy_of_free_electrons_eV": 3.72, "polarisation_of_plasmon_and_onset": "none, as they are those of the mean ε", "lowest_plasmon_eV": 15.07, "interband_onset_eV": null, "reflectance_percent": {"450 nm": 39, "550 nm": 38, "633 nm": 45, "650 nm": 47}, "permittivity_at_633_nm": {"ε1": 0.76, "ε2": 13}, "dip_in_reflectance": {"wavelength_nm": 550, "reflectance_percent": 38}, "interband_ε2": {"0.5 eV": 52, "0.75 eV": 31, "1 eV": 26, "1.25 eV": 20, "1.5 eV": 18, "2 eV": 12, "3 eV": 13, "5 eV": 14}, "colour_CIELAB": {"L*": 69, "a*": 4, "b*": 0, "C*": 4}, "sunlight_absorbed_by_an_opaque_piece_percent": 49, "daylight_through_a_10_nm_film_percent": 37, "width_of_hyperbolic_range_eV": 0.0, "absorption_of_a_small_sphere_in_water_um2_per_um3": {"400 to 700 nm": 13, "700 to 1350 nm": 6.9}, "mean_interband_ε2_from_800_to_2500_nm": 27}, "ground_state": {"method": "r²SCAN", "program": "dft", "energy_above_hull_meV_per_atom": 33, "magnetic_order": "none"}, "notes_on_the_results": {"notes": ["The mean ε₁ first rises through zero at 1.39 eV, but with an ε₂ of 19 that is too damped to count as a plasmon. The lowest zero that is sharp, or has little loss, is the plasmon at 15.07 eV.", "Up to 8 eV, the mean ε₂ of the transitions between bands has a local peak of 16 at 4.6 eV. It is already over 1 at 0.3 eV, the lowest energy that is looked at, so no onset is given. A clear window, in which it stays under 1 just above the plasmon, is looked for only where the plasmon lies under 5 eV.", "At 633 nm, depending on the polarisation, it reflects 44% across c and 48% along c, a contrast of 4 points.", "Between 0.5 and 5 eV, a small sphere of it in water absorbs with its most prominent peak at 2.03 eV, where its cross-section for each volume is 15 μm² per μm³ and ε is 2.1 + 11i for the polarisation that absorbs most. By 5 eV that cross-section has risen further, to 38. The sphere's plasmon needs ε₁ near −3.5 and a small ε₂.", "From 1.78 eV to 1.95 eV, ε₁ is negative for one polarisation and positive for another, and that is the widest of several such stretches. But to count as hyperbolic it has to be larger in size than ε₂ in both, and no such range is 0.05 eV wide. Within that stretch it comes nearest at 1.90 eV, where ε is 0.59 + 13i across c and −0.65 + 16i along c."]}, "run_times": {"this_property": ["r²SCAN single point with independent-particle optics (12 atoms, 400 k-points, 225 bands, k·p interpolation between the k-points): 3.5 min on 4 vCPUs (Intel Xeon)."]}}